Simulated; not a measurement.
{"formula": "Zn2Te3O8", "space_group": "C2/c", "property": "point defect", "of": {"defect": "F on O's site", "site": ["O", "8f", 0.1971, 0.388, 0.1863]}, "method": {"name": "r²SCAN supercell at one k-point, searched from several starting structures in PBEsol, corrected for its size, and set against HSE06's band edges", "program": "VASP 6.6.1, with our DFT code for the band edges and the permittivity, and pydefect 0.10.1 for the correction", "known_error": "Twenty donors' levels were 0.15 eV from measured ones on average, but the seven deeper than 0.1 eV were 0.4 off and the worst 1.4; formation energies were 0.5 eV off for Schottky and Frenkel pairs, nearly all in halides, and a like calculation of neutral oxygen vacancies was 0.8 eV off."}, "notes": ["The remaining notes are on the crystal's structure and ground state.", "The gap in r²SCAN is typically 20 to 30% too narrow, by our tests."], "caution": "Some of these results are doubtful; see the notes after them.", "structure": {"cell": {"a": 12.696, "b": 5.192, "c": 11.833, "beta": 99.71}, "sites": [["Zn", "8f", 0.2275, 0.2197, 0.3427], ["Te", "4e", 0, 0.8664, 0.25], ["Te", "8f", 0.1368, 0.2035, 0.0534], ["O", "8f", 0.0815, 0.0908, 0.3545], ["O", "8f", 0.1133, 0.1037, 0.6411], ["O", "8f", 0.1971, 0.388, 0.1863], ["O", "8f", 0.2355, 0.5179, 0.4624]], "relaxed_in": "r²SCAN", "starting_structure": "a measured one from the Crystallography Open Database"}, "values": {"host_band_gap_eV": 4.75, "stable_charges": [1, -1], "transition_levels": [{"charges": "+1/-1", "above_valence_band_eV": 3.16, "below_conduction_band_eV": 1.6}], "formation_energy_with_fermi_level_at_valence_band_top_eV": {"+1": -1.85, "0": 1.52, "-1": 4.46}, "formation_energy_with_fermi_level_in_mid_gap_eV": 0.53, "growth_for_these_energies": {"favours_the_defect": "most", "chemical_potentials_from_elements_at_0_K_eV": {"F": -2.94, "O": -1.59}, "in_equilibrium_with": ["elemental Te", "solid TeO₂ from the Materials Project", "solid Zn₂(TeO₃)F₂ (structure by analogy)"]}, "capture_of_a_carrier": {"charge_before": -1, "captures": "hole", "zero_phonon_line_eV": 2.95, "relaxation_energy_eV": 0.97, "mean_phonon_energy_meV": 48, "huang_rhys_factor": null, "classical_barrier_to_nonradiative_capture_eV": 1.02, "emission_peak_if_radiative_eV": 1.98, "emission_width_at_300_K_eV": 0.59}}, "ground_state": {"method": "r²SCAN", "program": "our DFT code", "energy_above_hull_meV_per_atom": 0, "magnetic_order": "none"}, "notes_on_the_results": {"notes": ["Charges from +1 to −1 were calculated, in a supercell of 78 atoms whose images lie 10.0 Å apart. There, at one mean-value k-point, away from Γ, VASP relaxed 14 defect structures with PBEsol, and then, with r²SCAN, the best at each charge that the defect held. A relaxation stops, often at its first step in the second functional, once it is predicted to gain under 4 meV more in the first or 8 meV in the second, and that gain is counted. One that runs out of steps may have up to 50 meV left. The size correction (after Kumagai and Oba) uses a static permittivity of 10 to 29 by axis. Of three sites it is on the one that is lowest at a charge of +1, by 0.22 and 0.41 eV in PBEsol. Its other charges were started only there, and on another site its levels may differ. Of the four sites that O has, only three were calculated.", "Aligned by the mean electrostatic potential, HSE06's valence-band top lies 0.59 eV below r²SCAN's, and its conduction-band bottom 0.30 eV above r²SCAN's, whose gap is 3.87 eV with the supercell's settings. These values leave out spin–orbit coupling, which narrows the ground state's gap by 0.03 eV. Unless it is said below, a deep level stays put while those edges move, so its depth changes by that edge's shift.", "The level (+1/−1) takes more than one electron at once (negative U), and there the charge 0 lies 0.21 eV higher.", "At a charge of +1, it has 1 Te at 2.14 Å and 2 Zn at 2.15 to 2.21 Å, where O had 1 Te at 1.89 Å and 2 Zn at 2.03 Å. At a charge of −1, it has 2 Zn at 1.96 to 1.98 Å, where O had 1 Te at 1.89 Å and 2 Zn at 2.03 Å (of which 1 Te is now 2.83 Å away), and lies 0.7 Å off the site, and one O atom has moved 0.9 Å away from the defect's site.", "At a charge of −1 the defect can capture a hole from the valence-band top, which frees 2.95 eV. The atoms then move, by 12.1 amu^½ Å in mass-weighted distance, and give 0.97 eV to phonons, so the emission peaks at 1.98 eV. Of that relaxation, 0.28 eV is the correction for the cell's size, mostly for the ions' polarisation beyond it. The motion and its forces are only those within the cell. By the forces that set off that motion, the phonons' mean energy is 48 meV, and so the Huang–Rhys factor is 20. That makes the band 0.50 eV wide at half its height in the cold, and 0.59 eV at 300 K. The two states' parabolas cross 1.0 eV up, which is the classical barrier to capture without light. Any error in HSE06's gap passes into these energies. This capture is at the level (0/−1), 2.95 eV above the valence-band top and 1.80 eV below the conduction-band bottom. That isn't among the levels above, since the state at a charge of 0 misses being stable by 0.21 eV where it comes nearest. In that state, with one unpaired electron and 57% of the atoms' spin on one Te, it has 2 Zn at 2.06 Å and 1 Te at 2.40 Å, where O had 1 Te at 1.89 Å and 2 Zn at 2.03 Å. Stiff modes rule the phonons' mean energy, and far softer ones the atoms' motion, so that Huang–Rhys factor can't be trusted. The hole is taken from its band's edge, though by this method it first traps itself in this crystal, by 0.67 eV, which would lower the zero-phonon line by as much. In our tests in GaN, this method's emission peaks were 0.15 to 0.9 eV too low.", "F₂ and O₂ are taken as no richer than at 1000 K and 1 bar, and all else is at 0 K. With the Fermi level less than 1.85 eV above the valence-band top, or less than 0.29 eV below the conduction-band bottom, its energy is below zero, so it would form until it had pushed the Fermi level back.", "Only the nearest neighbours are listed, so longer bonds may be left out. HSE06 often makes so wide a gap too narrow, by a few tenths of an eV or, in the widest, by over 2 eV, so levels may lie further from one edge or both than is given, and one just inside the true gap may be missed. The edges' error also passes into the formation energies of charged states, and of those with a shallow or localised carrier."]}, "run_times": {"this_property": ["Our DFT code, r²SCAN single point (26 atoms, 24 k-points): 10 s on 4 vCPUs (AMD EPYC 9R45).", "Our DFT code, HSE06 single point with band energies (26 atoms, 16 k-points, bands at 4 k-points): 2.2 min on 16 vCPUs (AMD EPYC).", "Our DFT code, r²SCAN single point with band energies (26 atoms, 60 k-points, bands at 4 k-points): 21 s on 4 vCPUs (Intel Xeon 6975P-C).", "Our DFT code, r²SCAN DFPT Γ-point phonons, permittivity and Born charges with their ground state (26 atoms, 24 k-points, further k-points of its own for the field's response): 78 s on 16 vCPUs (Intel Xeon).", "pydefect, finite-size charge corrections, 14 runs: 2 to 4 s each on 4 vCPUs (AMD EPYC), summing to 38 s.", "Its runs, timed or not, include those on the perfect crystal, and any on an element, but not those behind its hull of competing phases."]}}